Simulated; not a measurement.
{"formula": "YZr2Rh", "space_group": "Immm", "property": "plasma frequency and Fermi velocity", "method": {"name": "r²SCAN", "program": "The DFT code and BoltzTraP2 26.3.1", "known_error": "In our tests on 28 metals, its plasma frequencies missed the measured ones by 13% in the median and were mostly too high, most of all in the magnets Fe and FeSn, at 1.7 and 2.6 times the measured."}, "notes": ["BoltzTraP2 interpolated the bands from 980 irreducible k-points. The sums over the Fermi surface are at 300 K, without spin–orbit coupling. The plasma frequency is Drude's, unscreened. All electrons are taken to have one mean free path λ, which isn't calculated. Correlations that make electrons heavier are left out."], "structure": {"cell": {"a": 3.405, "b": 5.041, "c": 10.32}, "sites": [["Y", "2a", 0, 0, 0], ["Zr", "4j", 0.5, 0, 0.2888], ["Rh", "2c", 0.5, 0.5, 0]], "relaxed_in": "r²SCAN", "starting_structure": "a calculated one from the Alexandria database"}, "values": {"plasma_frequency_eV": 4.23, "rms_fermi_velocity_1e5_m_per_s": 4.59, "resistivity_times_mean_free_path_1e-16_ohm_m2": 13.3, "lowest_plasma_frequency_eV": 3.64, "highest_plasma_frequency_eV": 5.08, "resistivity_times_mean_free_path_along_best_axis_1e-16_ohm_m2": 9.75, "resistivity_times_mean_free_path_along_worst_axis_1e-16_ohm_m2": 18.1}, "ground_state": {"method": "r²SCAN", "program": "dft", "energy_above_hull_meV_per_atom": 106, "magnetic_order": "none"}, "notes_on_the_results": {"notes": ["The plasma frequency is 5.08 eV along a, 3.84 along b and 3.64 along c, with a root mean square of 4.23. On their own k-mesh, these sums have 0.72 states per eV and atom at the Fermi level.", "The resistivity times λ is 9.75 × 10⁻¹⁶ Ω m² along a, 14.9 along b and 18.1 along c, with a harmonic mean of 13.3."]}, "run_times": {"this_property": ["r²SCAN single point with band energies, 4 runs (4 atoms, 480 k-points): from 13 s (bands at 159 k-points) to 19 s (bands at 408 k-points) on 4 vCPUs (AMD EPYC), summing to 63 s.", "r²SCAN single point with band energies (4 atoms, 480 k-points, bands at 980 k-points): 9 s on 16 vCPUs (AMD EPYC).", "BoltzTraP2, band interpolation and Boltzmann transport, 3 runs (4 atoms, 5 bands): from 5 s (159 irreducible k-points) to 8 s (980 irreducible k-points) on 4 vCPUs (AMD EPYC), summing to 19 s.", "Together these used 7.9 vCPU-minutes."]}}